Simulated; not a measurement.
{"formula": "La3Mn2N6", "space_group": "I4/mmm", "property": "band gap", "method": {"name": "HSE06, without phonons or spin–orbit coupling", "program": "dft", "known_error": "In our tests HSE06 left no gap in two magnets that are measured to have one of about 1 eV or more."}, "notes": ["The calculation keeps the crystal's symmetry, so it could miss a gap that needs orbitals or charges to order, or atoms to pair.", "The remaining notes are on the crystal's structure and ground state.", "r²SCAN can give a metal moments that are too large, or that the real one lacks, and can choose the wrong order."], "structure": {"cell": {"a": 3.858, "c": 20.177}, "sites": [["La", "2a", 0, 0, 0], ["La", "4e", 0, 0, 0.1798], ["Mn", "4e", 0, 0, 0.3951], ["N", "4e", 0, 0, 0.3054], ["N", "8g", 0, 0.5, 0.0868]], "relaxed_in": "r²SCAN", "starting_structure": "a calculated one from the Alexandria database"}, "values": {"band_gap_eV": 0.0}, "ground_state": {"method": "r²SCAN", "program": "dft", "energy_above_hull_meV_per_atom": 36, "band_gap_eV": 0.0, "magnetic_order": "antiferromagnetic"}, "run_times": {"this_property": ["HSE06 single point with band energies, 2 runs (11 atoms, 147 k-points, bands at 11 k-points, spin-polarised): 66 s to 3.0 min each on 16 vCPUs.", "PBEsol+U single point, 6 runs (11 atoms, 25 k-points, spin-polarised): 6 to 11 s each on 4 vCPUs (AMD EPYC), summing to 50 s.", "PBEsol+U search for the lowest filling of the orbitals (11 atoms, 25 k-points, spin-polarised, light settings): 7 s on 4 vCPUs (AMD EPYC).", "Together these used 69 vCPU-minutes."]}}